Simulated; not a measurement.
{"formula": "SrSn", "space_group": "Cmcm", "property": "phonon-limited electrical resistivity", "method": {"name": "Harmonic phonons and their coupling to the electrons by linear response in r²SCAN, without spin–orbit coupling, and then the Boltzmann equation, whose result our own script scales to the converged plasma energy", "program": "dft", "known_error": "In our tests it gave 0.35 to 1.6 times the measured resistivities of 37 compounds, and typically 0.85 times."}, "notes": ["The mesh of phonons stands for a supercell 12 Å wide. The electrons' smearing of 0.4 eV, with which the phonons were calculated, can hide a weak charge-density wave. For the sums over the Fermi surface, the phonons and their coupling were interpolated onto a much denser mesh.", "The resistivity that is given without an axis is the inverse of the conductivity's mean over directions, the mean free path is a mean too, and the plasma energy a root mean square.", "In our tests on 20 superconductors, λ in r²SCAN was typically 1.5 times the value inferred from experiment."], "caution": "Some of these results are doubtful; see the notes after them.", "values": {"resistivity_300K_microohm_cm": 46, "resistivity_by_axis_300K_microohm_cm": {"a": 41, "b": 100, "c": 32}, "resistivity_rise_300K_percent_per_K": 0.35, "resistivity_77K_microohm_cm": 9.2, "resistivity_of_8nm_wire_along_best_of_three_axes_300K_microohm_cm": 56, "current_weighted_mean_free_path_300K_nm": 10, "drude_lifetime_300K_fs": 17, "electronic_thermal_conductivity_by_wiedemann_franz_300K_W_per_m_K": 16, "plasma_energy_eV": 2.5, "plasma_energy_by_axis_eV": {"a": 2.6, "b": 1.7, "c": 3.1}, "root_mean_square_fermi_speed_1e6_m_per_s": 0.5, "states_of_both_spins_at_fermi_level_per_eV_per_atom": 0.34, "electron_phonon_coupling_lambda": 0.25, "transport_electron_phonon_coupling": 0.25, "phonon_energy_below_which_half_of_the_transport_coupling_lies_meV": 12, "phonon_energy_below_which_half_of_the_resistivity_at_77K_lies_meV": 11}, "structure": {"cell": {"a": 5.095, "b": 12.083, "c": 4.533}, "sites": [["Sr", "4c", 0, 0.135, 0.25], ["Sn", "4c", 0, 0.4212, 0.25]], "relaxed_in": "r²SCAN", "starting_structure": "a measured one from the Crystallography Open Database"}, "ground_state": {"method": "r²SCAN", "program": "dft", "energy_above_hull_meV_per_atom": 0, "magnetic_order": "none"}, "notes_on_the_results": {"notes": ["The density of states is averaged over much less than 0.1 eV, and a mean over that range differs from it.", "In μΩ cm, the resistivity is 1207 times the transport coupling, λ_tr, over the square of the plasma energy in eV, times 0.98 for how fully 300 K excites the phonons, and times 0.98 for the rest: the current favours the states that scatter least, and the bands change within kT of the Fermi level. The rise with temperature and the value at 77 K are by Ziman's formula, which at 77 K lay 10 to 80% above the full Boltzmann equation in our tests.", "The wire is a square one along c, the best of three directions at right angles, whose walls scatter every electron diffusely. Wires in other directions may differ: in our two tests on cubic metals, they gave up to 7% more in NiAl, and about twice as much in ReO₃.", "The mean free path isn't scaled to the converged plasma energy, and its convergence with the mesh for the Fermi surface wasn't checked. With an eighth of the points on the mesh for the Fermi surface, the resistivity comes out 5% lower, and changes by up to 7% along single directions, and the wire's differs by 23%. That is usually mostly the coarser mesh's own error, and no error bar. The full mesh's density of states is within 3% of the converged one. The phonons' own mesh wasn't refined. The phonons were calculated directly at none of the wavevectors that would double the primitive cell, so an instability there could be missed."]}, "run_times": {"this_property": ["r²SCAN single point (4 atoms, 75 k-points): 6 s on 4 vCPUs (AMD EPYC).", "r²SCAN relaxation (4 atoms, 256 k-points, 4 steps): 9 s on 4 vCPUs (AMD EPYC).", "r²SCAN relaxation (4 atoms, 1,600 k-points, 5 steps): 16 s on 16 vCPUs (AMD EPYC).", "r²SCAN DFPT electron–phonon coupling with its ground state, Boltzmann resistivity and Eliashberg equations (4 atoms, 405 k-points, 15-point q-mesh, 7,680-point fine k- and q-mesh): 9.0 min on 60 vCPUs (AMD EPYC).", "Together these used 9.1 vCPU-hours."]}}